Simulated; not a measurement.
{"formula": "Mg2TiGeN4", "space_group": "Pmn2_1", "property": "relaxed structure and formation energy", "method": {"name": "r²SCAN", "program": "dft", "known_error": "On compounds other than oxides and halides in our tests, it missed measured formation enthalpies by 0.06 eV per atom and volumes by 1.6% on average. Its competing phases and elements may have used one too. Put on one zero, their energies agreed within 0.13 meV per atom in nine of ten, but about one magnetic run in fifty ended in another state."}, "notes": ["A learned potential took the relaxation's first steps, and DFT finished it. No distortion of lower symmetry was looked for, except any that an order of spins or orbitals brings, so the crystal may be unstable against one.", "The hull is built from a list of measured and predicted phases of these elements, in the same method. Most of those were relaxed by a learned potential and then loosely by DFT, which in a few left the potential's cell as it was.", "In our tests the cohesive energies of 22 transition metals missed by 0.4 eV per atom on average, and a compound carries its elements' errors in proportion.", "A label such as N1 counts that element's sites, in the structure's order.", "The formation energy is relative to hcp Mg, ω-Ti (lower in r²SCAN than its usual form), diamond Ge and N₂ molecules.", "Our list of phases has no other structure of this formula, so none was compared.", "The gap in r²SCAN is typically 20 to 30% too narrow, by our tests."], "structure": {"cell": {"a": 6.505, "b": 5.762, "c": 5.15}, "sites": [["Mg", "4b", 0.2491, 0.1693, 0], ["Ti", "2a", 0, 0.3417, 0.4941], ["Ge", "2a", 0, 0.6644, 0.991], ["N", "2a", 0, 0.3636, 0.1252], ["N", "2a", 0, 0.6479, 0.6289], ["N", "4b", 0.2439, 0.8161, 0.0894]], "relaxed_in": "r²SCAN", "before_relaxation": {"source": "a calculated one from the Alexandria database", "space_group": "Pmn2_1", "cell": {"a": 6.56, "b": 5.802, "c": 5.204}, "sites": [["Mg", "4b", 0.2491, 0.1702, 0], ["Ti", "2a", 0, 0.3411, 0.4944], ["Ge", "2a", 0, 0.6645, 0.9917], ["N", "2a", 0, 0.3635, 0.1271], ["N", "2a", 0, 0.6468, 0.6298], ["N", "4b", 0.2444, 0.8165, 0.09]]}}, "values": {"formation_energy_eV_per_atom": -1.069, "energy_above_hull_meV_per_atom": 80, "cohesive_energy_eV_per_atom": 4.96, "band_gap_eV": 3.07, "gap_is_direct": false, "least_direct_gap_eV": 3.31, "density_g_per_cm3": 3.87, "volume_Å3_per_atom": 12.06, "magnetic_order": "none", "dimensions_of_bonding": 3, "is_polar": true, "nearest_neighbours_Å": {"Ge–N": 1.87, "Ti–N": 1.9, "Mg–N": 2.05}, "neighbours": {"Mg": "4 N at 2.05 to 2.12 Å [MgN₄ tetrahedron, angles 104 to 116°]", "Ti": "4 N (2 at 1.90 and 2 at 1.96 Å) [TiN₄ tetrahedron, angles 106 to 116°]", "Ge": "4 N (2 at 1.87 and 2 at 1.88 Å) [GeN₄ tetrahedron, angles 107 to 115°]", "N1": "1 Ge at 1.87 Å, 1 Ti at 1.90 Å and 2 Mg at 2.07 Å", "N2": "1 Ge at 1.87 Å, 1 Ti at 1.90 Å and 2 Mg at 2.05 Å", "N3": "1 Ge at 1.88 Å, 1 Ti at 1.96 Å and 2 Mg at 2.09 and 2.12 Å"}, "shortest_distances_of_other_pairs_Å": {"Mg–Ge": 3.16, "Ti–Ge": 3.16, "Mg–Ti": 3.18, "Mg–Mg": 3.23}, "lowest_mixture_of_other_formulas": [{"formula": "MgGeN2", "space_group": "Pna2_1", "share_of_atoms": 0.5, "formation_energy_eV_per_atom": -0.734, "structure_is_from": "the Materials Project"}, {"formula": "MgTiN2", "space_group": "R-3m", "share_of_atoms": 0.5, "formation_energy_eV_per_atom": -1.564, "structure_is_from": "the Materials Project"}], "energy_above_that_mixture_meV_per_atom": 80}, "notes_on_the_results": {"notes": ["Through its 4 N, Mg shares corners with 4 Mg (Mg–N–Mg 100 to 105°), 4 Ti and 4 Ge. Through its 4 N, Ti shares corners with 8 Mg and 4 Ge. Through its 4 N, Ge shares corners with 8 Mg and 4 Ti.", "No moments survive from a start with parallel spins.", "The band gap is indirect, from a point near k = (0, 0.04, 0.44) to the zone-boundary point k = (0, 0.5, 0). The least direct gap lies at a point near k = (0, 0.4, 0). Here k is in the reciprocal axes of the conventional cell."]}, "run_times": {"relaxation_and_ground_state": ["The learned potential PET-MAD, first guess at the structure, which DFT may not use (16 atoms): 23 s on 4 vCPUs (AMD EPYC).", "r²SCAN single point, 2 runs (16 atoms): 17 s (48 k-points, spin-polarised) and 27 s (200 k-points) on 4 vCPUs (AMD EPYC).", "r²SCAN relaxation (16 atoms, 48 k-points, 5 steps): 16 s on 4 vCPUs (AMD EPYC).", "r²SCAN single point with band energies, 3 runs (16 atoms, 48 k-points): from 11 s (bands at 15 k-points) to 39 s (bands at 65 k-points) on 4 vCPUs (AMD EPYC), summing to 62 s.", "Together these used 9.7 vCPU-minutes."]}}